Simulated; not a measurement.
{"formula": "C7H6N4O4", "space_group": "P-1", "property": "spin–orbit splittings at the band edges", "method": {"name": "r²SCAN with spin–orbit coupling", "program": "dft", "known_error": "In our tests on 11 semiconductors with no atom heavier than tellurium, r²SCAN's split-off energies were typically 5% under the measured ones (in Carrier and Wei, arXiv:cond-mat/0403409), while its gaps are usually too narrow, and its spin splittings have had only one test against measurement (Sakano et al., arXiv:1205.3005)."}, "notes": ["The bands, and so the gap, were made self-consistent with spin–orbit coupling, with no atom moved.", "The crystal has an inversion, which with time reversal keeps every level twofold, so no band's spins are split.", "Coordinates of k are in the reciprocal axes of the conventional cell."], "caution": "The crystal's structure or ground state is in some doubt; see the notes after the results.", "structure": {"cell": {"a": 4.508, "b": 9.301, "c": 9.624, "alpha": 89.48, "beta": 94.9, "gamma": 102.12}, "sites": [["C", "2i", 0.0124, 0.2438, 0.3834], ["C", "2i", 0.0271, 0.2464, 0.1345], ["C", "2i", 0.1095, 0.1845, 0.2635], ["C", "2i", 0.127, 0.6413, 0.8755], ["C", "2i", 0.1556, 0.6464, 0.6255], ["C", "2i", 0.2174, 0.588, 0.754], ["C", "2i", 0.2699, 0.0669, 0.2643], ["H", "2i", 0.0865, 0.2014, 0.0402], ["H", "2i", 0.1879, 0.5974, 0.9758], ["H", "2i", 0.2301, 0.6065, 0.5321], ["H", "2i", 0.3259, 0.0144, 0.3605], ["H", "2i", 0.4457, 0.1145, 0.9412], ["H", "2i", 0.4707, 0.1398, 0.7593], ["O", "2i", 0.0474, 0.763, 0.3812], ["O", "2i", 0.2781, 0.1215, 0.5453], ["O", "2i", 0.3702, 0.397, 0.8714], ["O", "2i", 0.5119, 0.4439, 0.663], ["N", "2i", 0.0845, 0.1974, 0.5244], ["N", "2i", 0.3468, 0.0225, 0.1464], ["N", "2i", 0.3779, 0.4688, 0.7631], ["N", "2i", 0.476, 0.9093, 0.1495]], "relaxed_in": "r²SCAN+rVV10", "starting_structure": "a measured one from the Crystallography Open Database"}, "values": {"r²SCAN_gap_without_the_coupling_eV": 1.48, "r²SCAN_gap_with_the_coupling_eV": 1.48, "valence_top_at": "zone-boundary point k = (0.5, 0, 0)", "conduction_bottom_at": "zone-boundary point k = (0.5, 0, −0.5)", "valence_spin_splitting_meV": 0, "valence_spin_splitting_coefficient_α_eV_Å": 0, "conduction_spin_splitting_meV": 0, "conduction_spin_splitting_coefficient_α_eV_Å": 0}, "ground_state": {"method": "r²SCAN+rVV10", "program": "dft", "energy_above_hull_meV_per_atom": 545, "magnetic_order": "none"}, "notes_on_the_results": {"notes": ["Without the coupling, neither edge is a threefold level that lies clear of the other bands, so no split-off energy is given.", "The remaining notes are on the crystal's structure and ground state.", "Its volume ends 9% smaller than in the measured structure from which it began. The calculation leaves out thermal and zero-point expansion.", "In our tests on crystals of molecules, so narrow a gap in r²SCAN+rVV10 was typically 25 to 40% narrower than HSE06's, which may itself be too narrow."]}, "run_times": {"this_property": ["r²SCAN single point, 2 runs (42 atoms): 7 s (24 k-points) and 16 s (96 k-points) on 16 vCPUs (AMD EPYC).", "r²SCAN single point with band energies, 3 runs (42 atoms, 24 k-points): from 7 s (bands at 15 k-points) to 20 s (bands at 101 k-points) on 16 vCPUs (AMD EPYC), summing to 41 s.", "r²SCAN+SOC single point with band energies (42 atoms, 24 k-points, with a search for the band edges over many further k-points): 17 s on 16 vCPUs (AMD EPYC).", "Together these used 22 vCPU-minutes."]}}